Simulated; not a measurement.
{"formula": "Ti3W(PO4)6", "space_group": "R3", "property": "effective masses", "method": {"name": "r²SCAN without spin–orbit coupling or phonons, as the bare bands' conductivity masses, averaged over each edge's carriers at 300 K", "program": "The DFT code and BoltzTraP2 26.3.1"}, "notes": ["A carrier's mass is the harmonic mean over directions.", "The distance to the next band is the least at one k-point, among the states within 0.1 eV of the edge.", "A density-of-states mass gives the effective density of states at 300 K, and can lie under the conductivity mass where a band isn't parabolic.", "Spin–orbit coupling on its heavy atoms can change the masses markedly.", "Coordinates of k are in the reciprocal axes of the conventional cell.", "The remaining notes are on the crystal's structure and ground state.", "The gap in r²SCAN is typically 20 to 30% too narrow, by our tests."], "caution": "Some of these results are doubtful; see the notes after them.", "values": {"electron_mass_mₑ": 18, "electron_masses_by_direction_mₑ": {"in the ab plane": 19, "along c": 16}, "electron_density_of_states_mass_mₑ": 10, "effective_density_of_conduction_states_at_300_K_per_cm3": 8.1e+20, "conduction_bottom_at": "zone-boundary point k = (0, 0, 1.5)", "distance_to_the_next_conduction_band_eV": 0.0, "hole_mass_mₑ": 16, "hole_masses_by_direction_mₑ": {"in the ab plane": 20, "along c": 12}, "hole_density_of_states_mass_mₑ": 18, "effective_density_of_valence_states_at_300_K_per_cm3": 2e+21, "valence_top_at": "near k = (0, 0.27, 0.33)", "distance_to_the_next_valence_band_eV": 0.0}, "structure": {"cell": {"a": 8.517, "c": 21.923}, "sites": [["Ti", "3a", 0, 0, 0], ["Ti", "3a", 0, 0, 0.2187], ["Ti", "3a", 0, 0, 0.5019], ["W", "3a", 0, 0, 0.7184], ["P", "9b", 0.0005, 0.7229, 0.1106], ["P", "9b", 0.0009, 0.2849, 0.6078], ["O", "9b", 0.0159, 0.8235, 0.0522], ["O", "9b", 0.0147, 0.8263, 0.7671], ["O", "9b", 0.0477, 0.2029, 0.5546], ["O", "9b", 0.0569, 0.2095, 0.267], ["O", "9b", 0.1528, 0.4776, 0.6178], ["O", "9b", 0.1607, 0.478, 0.3336], ["O", "9b", 0.1711, 0.7119, 0.1207], ["O", "9b", 0.1809, 0.7215, 0.8319]], "relaxed_in": "r²SCAN", "starting_structure": "a calculated one from the Materials Project"}, "ground_state": {"method": "r²SCAN", "program": "dft", "energy_above_hull_meV_per_atom": 2, "magnetic_order": "none"}, "notes_on_the_results": {"on_the_method": {"known_error": "We have no test on bands as narrow as its electrons' and holes', whose masses depend strongly on the functional, and whose real carriers often hop as small polarons."}}, "run_times": {"this_property": ["r²SCAN single point with band energies, 5 runs (34 atoms, 3×3×3 k-mesh): from 22 s (bands at 23 k-points) to 1.8 min (bands at 320 k-points) on 16 vCPUs (AMD EPYC), summing to 5.1 min.", "r²SCAN single point with band energies (34 atoms, 3×3×3 k-mesh, bands at 1 k-point): 17 s on 4 vCPUs (AMD EPYC).", "BoltzTraP2, band interpolation and Boltzmann transport (34 atoms, 9 bands, 253 irreducible k-points): 6 s on 4 vCPUs (AMD EPYC).", "Together these used 83 vCPU-minutes."]}}